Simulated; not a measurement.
{"formula": "Ca4In3", "space_group": "R-3", "property": "electric field gradients and quadrupole couplings", "method": {"name": "r²SCAN", "program": "dft", "known_error": "In our tests on 74 crystals, 83 quadrupole couplings of various elements lay typically 10% from the measured ones, and within 25% four times in five, though small ones can be far off."}, "notes": ["The gradients are for atoms at rest. Vzz is the tensor's principal value of largest size. A coupling is the size of eQVzz/h, for the isotope's tabulated quadrupole moment Q (Stone, IAEA, INDC(NDS)-0833, 2021). A site's number counts its element's sites in the structure's order.", "Spin–orbit coupling is left out, which can move the gradients at and beside In. In our tests it moved some heavy elements' by next to nothing, and Bi's in Bi₂Se₃ by over half."], "caution": "Some of these results are doubtful; see the notes after them.", "structure": {"cell": {"a": 14.635, "c": 6.688}, "sites": [["Ca", "3a", 0, 0, 0], ["Ca", "3b", 0, 0, 0.5], ["Ca", "18f", 0.0513, 0.2529, 0.1663], ["In", "18f", 0.0459, 0.2209, 0.6719]], "relaxed_in": "r²SCAN", "starting_structure": "a calculated one from the Alexandria database"}, "values": {"sites": {"Ca1": {"Vzz_1e21_V_per_m2": 0.63, "asymmetry": 0.0, "isotope": "43Ca", "quadrupole_coupling_size_MHz": 0.623, "highest_NQR_line_MHz": 0.133}, "Ca2": {"Vzz_1e21_V_per_m2": 2.38, "asymmetry": 0.0, "isotope": "43Ca", "quadrupole_coupling_size_MHz": 2.35, "highest_NQR_line_MHz": 0.504}, "Ca3": {"Vzz_1e21_V_per_m2": -0.51, "asymmetry": 0.76, "isotope": "43Ca", "quadrupole_coupling_size_MHz": 0.502, "highest_NQR_line_MHz": 0.101}, "In": {"Vzz_1e21_V_per_m2": -10.8, "asymmetry": 0.36, "Vzz_axis": "at 59° to its shortest bond (to Ca)", "isotope": "115In", "quadrupole_coupling_size_MHz": 201, "highest_NQR_line_MHz": 33.1}}}, "ground_state": {"method": "r²SCAN", "program": "dft", "energy_above_hull_meV_per_atom": 24, "magnetic_order": "none"}, "notes_on_the_results": {"notes": ["By Löwdin's projections, In's p orbital along the axis of Vzz holds 0.99 electrons, and the two across it 0.77 each on average. These counts move charge from anions to cations, so they compare only between sites with like neighbours, and to about 0.03 electron. In our tests such counts followed large changes of a gradient, but not always those of about 10%.", "At Ca1, Ca2 and Ca3, a coarser mesh of k-points may change the gradient by up to a quarter, or by 0.04 × 10²¹ V/m² where it is small."]}, "run_times": {"this_property": ["r²SCAN single point with electric field gradients, 2 runs (14 atoms): 12 s (256 k-points) and 20 s (490 k-points) on 16 vCPUs (AMD EPYC).", "r²SCAN single point (14 atoms, 256 k-points): 18 s on 16 vCPUs (AMD EPYC).", "Together these used 13 vCPU-minutes."]}}